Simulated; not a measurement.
{"formula": "Ti3FeCo2", "space_group": "P4/mmm", "property": "Bader charges", "method": {"name": "r²SCAN, with Bader's analysis of the density", "program": "our DFT code", "known_error": "In our tests on over 100 crystals, our DFT code's and VASP's mean charges of an element differed by 0.01 e in the median, and by about 0.3 e at most, in perchlorates, where our DFT code's match a calculation with all the electrons."}, "notes": ["A Bader charge is not an oxidation state: in a salt it's usually smaller, and in an alloy it also counts how the atoms share the space.", "Our own script averages the atoms' charges, and gives any maximum of the density on a bond between two like atoms of a non-metal or metalloid to those atoms.", "Electrons between the atoms, as in an electride, count as an atom's unless the density has a maximum there.", "The remaining notes are on the crystal's structure and ground state.", "r²SCAN puts the magnetic metals Cr, Fe and Co too low in energy beside many of their compounds, so one that has been made can seem unstable, most of all where that element is among its competing phases.", "r²SCAN can give a metal moments that are too large, or that the real one lacks, and can choose the wrong order."], "values": {"mean_charges_e": {"Ti": 1.3, "Fe": -1.3, "Co": -1.3}, "mean_basin_volumes_Å3": {"Ti": 9.9, "Fe": 16.6, "Co": 16.8}}, "structure": {"cell": {"a": 2.983, "c": 8.969}, "sites": [["Ti", "1a", 0, 0, 0], ["Ti", "2g", 0, 0, 0.3365], ["Fe", "1d", 0.5, 0.5, 0.5], ["Co", "2h", 0.5, 0.5, 0.1651]], "relaxed_in": "r²SCAN", "starting_structure": "a calculated one from the Alexandria database"}, "ground_state": {"method": "r²SCAN", "program": "our DFT code", "energy_above_hull_meV_per_atom": 2, "magnetic_order": "ferrimagnetic"}, "run_times": {"this_property": ["Our DFT code, r²SCAN single point with Bader charges (6 atoms, 1,152 k-points, spin-polarised): 82 s on 4 vCPUs (AMD EPYC)."]}}